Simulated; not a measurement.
{"formula": "ZrSnF6", "space_group": "P2/c", "property": "point defect", "of": {"defect": "Nb on Zr's site"}, "method": {"name": "r²SCAN+rVV10 supercell at one k-point, searched from several starting structures in PBEsol, relaxed in VASP, given its energies by single points in our DFT code, corrected for its size, and set against HSE06's band edges", "program": "VASP 6.6.1 for the supercells' structures, with our DFT code for their energies, our DFT code for the band edges and the permittivity, and pydefect 0.10.1 for the correction", "known_error": "Twenty donors' levels were 0.15 eV from measured ones on average, but the seven deeper than 0.1 eV were 0.4 off and the worst 1.4; formation energies were 0.5 eV off for Schottky and Frenkel pairs, nearly all in halides, and a like calculation of neutral oxygen vacancies was 0.8 eV off. All those tests but the oxygen vacancies' had VASP's energies for the supercells, and not our DFT code's. The cells weren't relaxed again in our DFT code, which would usually change the energies only slightly. A capture's relaxation and emission peak are more sensitive to that."}, "notes": ["Charges from +1 to −1 were calculated, in a supercell of 96 atoms whose images lie 10.3 Å apart. There, at one mean-value k-point, away from Γ, VASP relaxed twelve defect structures with PBEsol, and then, with r²SCAN+rVV10, the best at each charge that the defect held. A relaxation stops, often at its first step in the second functional, once it is predicted to gain under 4 meV more in the first or 8 meV in the second, and that gain is counted. One that runs out of steps may have up to 50 meV left. The size correction (after Kumagai and Oba) uses a static permittivity of 10 to 26 by axis.", "Where Nb has a partly filled d or f shell, its levels are less sure, since r²SCAN misplaces such a shell.", "The remaining notes are on the crystal's structure and ground state.", "The gap of a halide in r²SCAN+rVV10 is typically 25 to 35% too narrow, by our tests."], "caution": "Some of these results are doubtful; see the notes after them.", "values": {"host_band_gap_eV": 5.03, "stable_charges": [1, 0, -1], "transition_levels": [{"charges": "+1/0", "above_valence_band_eV": 2.74, "below_conduction_band_eV": 2.29}, {"charges": "0/-1", "above_valence_band_eV": 3.98, "below_conduction_band_eV": 1.04}], "formation_energy_with_fermi_level_at_valence_band_top_eV": {"+1": -2.36, "0": 0.38, "-1": 4.36}, "formation_energy_with_fermi_level_in_mid_gap_eV": 0.15, "growth_for_these_energies": {"favours_the_defect": "most", "chemical_potentials_from_elements_at_0_K_eV": {"Nb": -2.02, "Zr": -5.71}, "in_equilibrium_with": ["elemental Sn", "solid ZrF₄ from the Materials Project", "solid SnNbF₇ (structure by analogy)"]}, "unpaired_electrons": {"+1": 0, "0": 1, "-1": 2}, "capture_of_a_carrier": {"charge_before": 0, "captures": "hole", "zero_phonon_line_eV": 2.74, "relaxation_energy_eV": 1.3, "mean_phonon_energy_meV": 56, "huang_rhys_factor": 23.1, "classical_barrier_to_nonradiative_capture_eV": 0.4, "emission_peak_if_radiative_eV": 1.44, "emission_width_at_300_K_eV": 0.71}}, "structure": {"cell": {"a": 6.614, "b": 5.128, "c": 7.319, "beta": 120.01}, "sites": [["Zr", "2e", 0, 0.02, 0.25], ["Sn", "2f", 0.5, 0.5294, 0.25], ["F", "4g", 0.1074, 0.1955, 0.0262], ["F", "4g", 0.2351, 0.3075, 0.4157], ["F", "4g", 0.3083, 0.1689, 0.8099]], "relaxed_in": "r²SCAN+rVV10", "starting_structure": "a measured one from the Crystallography Open Database"}, "ground_state": {"method": "r²SCAN+rVV10", "program": "our DFT code", "energy_above_hull_meV_per_atom": 0, "magnetic_order": "none"}, "notes_on_the_results": {"notes": ["Aligned by the mean electrostatic potential, HSE06's valence-band top lies 0.45 eV below r²SCAN+rVV10's, and its conduction-band bottom 0.35 eV above r²SCAN+rVV10's, whose gap is 4.23 eV with the supercell's settings. These values leave out spin–orbit coupling, which narrows the ground state's gap by 0.04 eV. Unless it is said below, a deep level stays put while those edges move, so its depth changes by that edge's shift.", "The formation energies and levels are from single points in our DFT code with r²SCAN+rVV10, at the same k-point, on the structures that VASP relaxed: the perfect cell's and the defect's at charges of +1, 0 and −1. The elements' energies are our DFT code's too, as the chemical potentials are. The structures, the spins, the orbitals that decide which states count and the relaxation that follows a capture are VASP's. So are r²SCAN's own gap and band edges above, and the energy by which the perfect crystal traps a carrier, which therefore compares only roughly with the energies here.", "At a charge of +1, it has 8 F at 1.95 to 2.21 Å, where Zr had 8 F at 2.04 to 2.27 Å. At a charge of 0, with one unpaired electron and 93% of the atoms' spin on one Nb, it has 8 F at 2.06 to 2.19 Å, where Zr had 8 F at 2.04 to 2.27 Å. At a charge of −1, with two unpaired electrons and 94% of the atoms' spin on one Nb, it has 8 F at 2.16 to 2.36 Å, where Zr had 8 F at 2.04 to 2.27 Å.", "At a charge of 0 the defect can capture a hole from the valence-band top, which frees 2.74 eV. The atoms then move, by 2.7 amu^½ Å in mass-weighted distance, and give 1.30 eV to phonons, so the emission peaks at 1.44 eV. Of that relaxation, 0.49 eV is the correction for the cell's size, mostly for the ions' polarisation beyond it. The motion and its forces are only those within the cell. By the forces that set off that motion, the phonons' mean energy is 56 meV, and so the Huang–Rhys factor is 23. That makes the band 0.64 eV wide at half its height in the cold, and 0.71 eV at 300 K. The two states' parabolas cross 0.40 eV up, which is the classical barrier to capture without light. Any error in HSE06's gap passes into these energies. Stiff modes rule the phonons' mean energy, so the Huang–Rhys factor is a lower bound. This isn't the light of a transition within Nb's own d or f shells, which wasn't calculated. The hole is taken from its band's edge, though by this method it first traps itself in this crystal, by 1.16 eV, which would lower the zero-phonon line by as much. In our tests in GaN, this method's emission peaks were 0.15 to 0.9 eV too low.", "F₂ is taken as no richer than at 1000 K and 1 bar, and all else is at 0 K. With the Fermi level less than 2.36 eV above the valence-band top, or less than 0.67 eV below the conduction-band bottom, its energy is below zero, so it would form until it had pushed the Fermi level back.", "By this method, the last electron at a charge of −1 is bound hardly more deeply, if at all, than one that traps itself in the perfect crystal, which gains 1.06 eV with its self-interaction avoided. So it may belong or pass to the host, and that charge may not be stable. Each charge's spin was chosen at a k-point that splits degenerate levels, and in PBEsol unless another came close there, so a higher one may be the true one. Only the nearest neighbours are listed, so longer bonds may be left out. HSE06 often makes so wide a gap too narrow, by a few tenths of an eV or, in the widest, by over 2 eV, so levels may lie further from one edge or both than is given, and one just inside the true gap may be missed. The edges' error also passes into the formation energies of charged states, and of those with a shallow or localised carrier.", "The remaining notes are on the crystal's structure and ground state.", "Only estimates put some other structures of this formula higher, so one may still be lower. They rest partly on a stored DFT result in our DFT code's r²SCAN, shifted by a fit to the scale of our DFT code's r²SCAN+rVV10, and partly on a structure that a learned potential relaxed, and DFT didn't."]}, "run_times": {"this_property": ["Our DFT code, r²SCAN single point (16 atoms, 48 k-points): 8 s on 4 vCPUs (AMD EPYC).", "Our DFT code, r²SCAN single point (16 atoms, 180 k-points): 6 s on 16 vCPUs (AMD EPYC).", "Our DFT code, r²SCAN single point with band energies (16 atoms, 48 k-points, bands at 103 k-points): 12 s on 16 vCPUs (Intel Xeon).", "Our DFT code, r²SCAN single point with band energies, 2 runs (16 atoms, 48 k-points): 11 s (bands at 18 k-points) and 12 s (bands at 33 k-points) on 4 vCPUs (AMD EPYC).", "Our DFT code, HSE06 single point with band energies (16 atoms, 30 k-points, bands at 2 k-points): 53 s on 16 vCPUs (AMD EPYC).", "Our DFT code, r²SCAN single point with band energies (16 atoms, 96 k-points, bands at 4 k-points): 9 s on 4 vCPUs (AMD EPYC).", "Our DFT code, r²SCAN DFPT Γ-point phonons, permittivity and Born charges with their ground state (16 atoms, 48 k-points, further k-points of its own for the field's response): 30 s on 16 vCPUs (AMD EPYC).", "pydefect, finite-size charge corrections, 14 runs: 2 to 4 s each on 4 vCPUs, summing to 31 s.", "Our DFT code, r²SCAN+rVV10 single point, 4 runs (96 atoms, 1 k-point): from 43 s to 86 s (spin-polarised, charged cell) on 4 vCPUs (Intel Xeon), summing to 4.9 min.", "Our DFT code, r²SCAN+rVV10 single point with band energies (16 atoms, 96 k-points, bands at 4 k-points): 24 s on 4 vCPUs (Intel Xeon).", "Its runs, timed or not, include those on the perfect crystal, and any on an element, but not those behind its hull of competing phases."]}}